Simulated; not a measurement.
{"formula": "Ho3(SeO3)4F", "space_group": "P6_3mc", "property": "effective masses", "method": {"name": "r²SCAN without spin–orbit coupling or phonons, as the bare bands' conductivity masses, averaged over each edge's carriers at 300 K", "program": "Our DFT code and BoltzTraP2 26.3.1"}, "notes": ["A carrier's mass is the harmonic mean over directions.", "The distance to the next band is the least at one k-point, among the states within 0.1 eV of the edge.", "Real 4f levels, which are left out, can lie within the gap, and then take the place of a band edge.", "The remaining notes are on the crystal's structure and ground state.", "Ho is calculated as trivalent, with its 4f electrons held in the core, so their moment and levels are left out. Its PAW file is pslibrary's, regenerated with an added f projector that was set by agreement with VASP.", "The gap in r²SCAN is usually too narrow, but the 4f levels that are left out, above all Pr's and Tb's, can really lie inside a wide gap, and make the real one narrower still."], "caution": "Some of these results are doubtful; see the notes after them.", "structure": {"cell": {"a": 10.316, "c": 6.732}, "sites": [["Ho", "6c", 0.4616, 0.5384, 0], ["Se", "2b", "1/3", "2/3", 0.4367], ["Se", "6c", 0.1551, 0.8449, 0.7702], ["O", "6c", 0.1843, 0.8157, 0.0103], ["O", "6c", 0.4188, 0.5812, 0.3223], ["O", "12d", 0.0809, 0.4163, 0.6967], ["F", "2b", "1/3", "2/3", 0.9509]], "relaxed_in": "r²SCAN", "starting_structure": "a calculated one from the Materials Project"}, "values": {"electron_mass_mₑ": 9.6, "electron_masses_by_direction_mₑ": {"in the ab plane": 20, "along c": 4.7}, "electron_density_of_states_mass_mₑ": 11, "effective_density_of_conduction_states_at_300_K_per_cm3": 8.7e+20, "conduction_bottom_at": "Γ", "distance_to_the_next_conduction_band_eV": 0.03, "hole_mass_mₑ": 2.5, "hole_masses_by_direction_mₑ": {"in the ab plane": 2.1, "along c": 3.8}, "hole_density_of_states_mass_mₑ": 2.4, "effective_density_of_valence_states_at_300_K_per_cm3": 9.2e+19, "valence_top_at": "Γ", "distance_to_the_next_valence_band_eV": 0.11}, "ground_state": {"method": "r²SCAN", "program": "our DFT code", "energy_above_hull_meV_per_atom": 0, "magnetic_order_without_4f_moments": "none"}, "notes_on_the_results": {"on_the_method": {"known_error": "We have no test on bands as narrow as its electrons', whose masses depend strongly on the functional, and whose real carriers often hop as small polarons."}}, "run_times": {"this_property": ["Our DFT code, r²SCAN single point with band energies, 6 runs (40 atoms, 36 k-points): from 23 s (bands at 16 k-points) to 4.4 min (bands at 320 k-points) on 16 vCPUs (AMD EPYC), summing to 11 min.", "Our DFT code, r²SCAN single point with band energies (40 atoms, 36 k-points, bands at 1 k-point): 41 s on 4 vCPUs (AMD EPYC).", "BoltzTraP2, band interpolation and Boltzmann transport (40 atoms, 14 bands, 175 irreducible k-points): 10 s on 4 vCPUs (AMD EPYC).", "Together these used 3.0 vCPU-hours."]}}